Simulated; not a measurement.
{"formula": "GaF3", "space_group": "R-3c", "property": "the gap and the moments in a hybrid functional", "method": {"name": "a hybrid functional, starting from the crystal as relaxed in r²SCAN", "program": "dft", "settings": {"hybrid": "B3LYP"}, "run_in": "B3LYP", "as_run": ["The DFT code calculated the crystal as relaxed in r²SCAN, with no atom moved, in B3LYP, which has 20% exact exchange at every range, with parameters fitted to molecules."], "in_general": "Bands and any moments are made self-consistent in the hybrid from the ground state's magnetic order, with atoms held and without spin–orbit coupling. The less a crystal screens, the more exact exchange it needs. In our tests against 125 nonmagnetic solids' measured gaps, HSE06 was mostly nearer where PBE0 gave under 5 eV, which averaged 0.5 too wide. PBE0 was nearer above. Beyond 6.5 eV both fell short. The DFT code gives the levels and the moments, and our own scripts find the band edges among them."}, "notes": ["The DFT code calculated the crystal as relaxed in r²SCAN, with no atom moved, in B3LYP, which has 20% exact exchange at every range, with parameters fitted to molecules."], "values": {"band_gap_by_B3LYP_in_eV": 7.88}, "structure": {"cell": {"a": 4.937, "c": 13.103}, "sites": [["Ga", "6b", 0, 0, 0], ["F", "18e", 0.3807, 0, 0.25]], "relaxed_in": "r²SCAN", "starting_structure": "a measured one from the Crystallography Open Database"}, "notes_on_the_results": {"notes": ["Band gap (B3LYP): 7.88 eV, indirect, from a point near k = (0.11, 0.11, 0) to Γ. At their nearest, the two edges' k-points lie 0.28 Å⁻¹ apart. The least direct gap is 7.91 eV, at Γ. r²SCAN's own gap is 6.22 eV, and its least direct gap is 6.24 eV. Here k is in the reciprocal axes of the conventional cell."]}, "run_times": {"this_calculation": ["B3LYP single point with band energies (8 atoms, 4×4×4 k-mesh, bands at 2 k-points): 46 s on 16 vCPUs (Intel Xeon)."]}}